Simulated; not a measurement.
{"formula": "NaAlSi3O8", "space_group": "P-1", "property": "Seebeck coefficient against doping and temperature", "of": {"carriers": "electrons"}, "method": {"name": "Boltzmann equation at a constant relaxation time, on r²SCAN's bands with spin–orbit coupling", "program": "The DFT code and BoltzTraP2 26.3.1", "known_error": "In our only tests with gaps over 1 eV in r²SCAN, on three oxides and TiCoSb, whose gaps reach 2.2 eV, it fell short of all 14 measured coefficients, typically by a third."}, "notes": ["BoltzTraP2 interpolated the bands from 154 k-points that symmetry leaves distinct, and misses further points near the edges by about 1 meV.", "Each mass is that of one parabolic band with as many electrons and the same conductivity or Seebeck coefficient.", "The values without an axis are for grains of all orientations side by side. In so low a symmetry the axes are the conductivity's principal ones, which are found anew at each doping and temperature.", "While one sign of carrier conducts, the coefficient depends on how the relaxation time changes with energy, and not on its length. The second set of values has scattering in proportion to the density of states, which in doped crystals missed measurements by more, nearly always falling short, and sometimes had the wrong sign.", "The highest power factor is sought among the dopings of 10¹⁷ to 10²¹ per cm³ that give the coefficient the carriers' own sign, and leave the Fermi level within 0.5 eV of the gap.", "Doping only moves the Fermi level in the static crystal's bands, which is crude at 10²¹ per cm³. Phonon drag and polarons are left out, and whether the crystal can be so doped or so heated isn't calculated.", "The remaining notes are on the crystal's structure and ground state.", "The gap in r²SCAN is typically 20 to 30% too narrow, by our tests."], "caution": "Some of these results are doubtful; see the notes after them.", "structure": {"cell": {"a": 7.174, "b": 7.429, "c": 7.714, "alpha": 115.16, "beta": 107.47, "gamma": 100.48}, "sites": [["Na", "2i", 0.1448, 0.2747, 0.2521], ["Al", "2i", 0.2077, 0.842, 0.1764], ["Si", "2i", 0.237, 0.1823, 0.8252], ["Si", "2i", 0.3123, 0.5807, 0.7996], ["Si", "2i", 0.3595, 0.7965, 0.5599], ["O", "2i", 0.0338, 0.1225, 0.8656], ["O", "2i", 0.1898, 0.7063, 0.9198], ["O", "2i", 0.2245, 0.3288, 0.7176], ["O", "2i", 0.2599, 0.9683, 0.6704], ["O", "2i", 0.2679, 0.7081, 0.3108], ["O", "2i", 0.278, 0.5902, 0.5848], ["O", "2i", 0.3892, 0.1025, 0.3198], ["O", "2i", 0.4376, 0.317, 0.0538]], "relaxed_in": "r²SCAN", "starting_structure": "a measured one from the Crystallography Open Database"}, "values": {"net_doping_per_cm3": [1e+18, 1e+19, 1e+20, 1e+21], "seebeck_coefficient_microvolt_per_K": {"300 K": [-402, -212, -68, null], "600 K": [-493, -297, -122, null], "900 K": [-545, -348, -164, null]}, "seebeck_coefficient_with_scattering_by_density_of_states_microvolt_per_K": {"300 K": [-353, -169, -46, null], "600 K": [-445, -252, -88, null], "900 K": [-497, -301, -123, null]}, "seebeck_coefficient_by_axis_microvolt_per_K": {"best conducting": {"300 K": [-402, -212, -68, null], "600 K": [-493, -297, -123, null], "900 K": [-545, -348, -164, null]}, "second": {"300 K": [-402, -212, -68, null], "600 K": [-493, -297, -123, null], "900 K": [-546, -349, -164, null]}, "third": {"300 K": [-402, -212, -68, null], "600 K": [-492, -297, -122, null], "900 K": [-545, -348, -163, null]}}, "conductivity_over_relaxation_time_1e18_per_ohm_m_s": {"300 K": [0.056, 0.56, 5.5, null], "600 K": [0.055, 0.55, 5.4, null], "900 K": [0.054, 0.54, 5.3, null]}, "conductivity_over_relaxation_time_by_axis_1e18_per_ohm_m_s": {"best conducting": {"300 K": [0.057, 0.57, 5.6, null], "600 K": [0.056, 0.56, 5.5, null], "900 K": [0.055, 0.55, 5.4, null]}, "second": {"300 K": [0.057, 0.56, 5.5, null], "600 K": [0.056, 0.56, 5.5, null], "900 K": [0.055, 0.55, 5.4, null]}, "third": {"300 K": [0.056, 0.55, 5.4, null], "600 K": [0.055, 0.54, 5.3, null], "900 K": [0.054, 0.53, 5.2, null]}}, "fermi_level_above_the_conduction_band_bottom_eV": {"300 K": [-0.06, 0.01, 0.15, null], "600 K": [-0.17, -0.04, 0.14, null], "900 K": [-0.3, -0.11, 0.12, null]}, "conductivity_mass_in_electron_masses": {"300 K": [0.5, 0.5, 0.51, null], "600 K": [0.51, 0.51, 0.52, null], "900 K": [0.52, 0.52, 0.53, null]}, "seebeck_mass_in_electron_masses": {"300 K": [0.49, 0.49, 0.5, null], "600 K": [0.5, 0.5, 0.5, null], "900 K": [0.5, 0.5, 0.5, null]}, "highest_power_factor_over_relaxation_time_1e10_W_per_m_K2_s": {"300 K": 3.0, "600 K": 8.2, "900 K": 15}, "doping_at_that_power_factor_per_cm3": {"300 K": 3e+19, "600 K": 8e+19, "900 K": 2e+20}, "seebeck_coefficient_at_that_power_factor_microvolt_per_K": {"300 K": -130, "600 K": -135, "900 K": -135}, "gap_of_these_bands_eV": 5.73}, "ground_state": {"method": "r²SCAN", "program": "dft", "energy_above_hull_meV_per_atom": 0, "magnetic_order": "none"}, "notes_on_the_results": {"notes": ["The bands have a gap of 5.73 eV, against a gap of 5.73 eV without spin–orbit coupling.", "Within 0.3 eV of their bottom, the conduction bands have minima at Γ (one valley).", "A null Seebeck coefficient at one doping is where the Fermi level would lie over 0.5 eV beyond the gap, which wasn't calculated."]}, "run_times": {"this_property": ["r²SCAN+SOC single point with band energies, 3 runs (26 atoms, 36 k-points): from 19 s (bands at 7 k-points) to 63 s (bands at 111 k-points) on 16 vCPUs (AMD EPYC), summing to 2.2 min.", "BoltzTraP2, band interpolation and Boltzmann transport (26 atoms, 13 bands, 154 irreducible k-points): 7 s on 4 vCPUs (Intel Xeon).", "BoltzTraP2, band interpolation and search for valleys (26 atoms, 13 bands, 154 irreducible k-points): 3 s on 4 vCPUs (Intel Xeon).", "Together these used 36 vCPU-minutes."]}}